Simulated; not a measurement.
{"formula": "CsThReN4", "space_group": "P2_1/m", "property": "band gap", "method": {"name": "HSE06, without phonons or spin–orbit coupling, but for the values that name the coupling", "program": "dft", "known_error": "In our tests on 150 semiconductors to which it gave 1 to 4 eV, HSE06 missed the measured gap by 0.3 eV on average, and was up to about 1 eV too narrow in ionic ones."}, "notes": ["HSE06's band edges were sought on its k-mesh, at points where the ground state's bands lie at or near their edges, and where its own levels pointed to a narrower gap. So a place that symmetry doesn't fix is usually taken from those bands, and is only rough.", "The change that spin–orbit coupling makes to the gap is from HSE06 made self-consistent with it.", "Coordinates of k are in the reciprocal axes of the conventional cell."], "values": {"band_gap_eV": 3.37, "gap_type": "indirect", "valence_top_at": "near k = (0.22, 0, 0.25)", "conduction_bottom_at": "zone-boundary point k = (0.5, 0, 0)", "least_direct_gap_eV": 3.45, "least_direct_gap_at": "zone-boundary point k = (0.5, 0, 0)", "band_gap_with_spin_orbit_eV": 3.37, "least_direct_gap_with_spin_orbit_eV": 3.44}, "structure": {"cell": {"a": 6.244, "b": 6.026, "c": 8.329, "beta": 105.99}, "sites": [["Cs", "2e", 0.2208, 0.25, 0.4299], ["Th", "2e", 0.2817, 0.25, 0.9447], ["Re", "2e", 0.7529, 0.25, 0.8555], ["N", "2e", 0.934, 0.25, 0.7205], ["N", "2e", 0.9497, 0.25, 0.0555], ["N", "4f", 0.4382, 0.5157, 0.158]], "relaxed_in": "r²SCAN", "starting_structure": "a calculated one from the Alexandria database"}, "ground_state": {"method": "r²SCAN", "program": "dft", "energy_above_hull_meV_per_atom": 0, "band_gap_eV": 2.69, "band_gap_with_spin_orbit_eV": 2.69, "magnetic_order": "none"}, "run_times": {"this_property": ["HSE06 single point with band energies, 2 runs (14 atoms): 15 s (12 k-points, bands at 2 k-points) and 32 s (36 k-points, bands at 9 k-points) on 16 vCPUs (Intel Xeon).", "HSE06+SOC single point with band energies (14 atoms, 12 k-points, bands at 2 k-points): 98 s on 16 vCPUs (Intel Xeon).", "Together these used 39 vCPU-minutes."]}}